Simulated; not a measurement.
{"formula": "SnP2O7", "space_group": "Pa-3", "property": "relaxed structure and formation energy", "method": {"name": "r²SCAN", "program": "dft", "known_error": "On oxides and halides in our tests, it missed measured formation enthalpies by 0.07 eV per atom and volumes by 1% on average. Its competing phases and elements may have used any of our builds. Put on one zero, their energies agreed within 0.13 meV per atom in nine of ten, but about one magnetic run in fifty ended in another state."}, "notes": ["A learned potential took the relaxation's first steps, and DFT finished it. No distortion of lower symmetry was looked for, except any that an order of spins or orbitals brings, so the crystal may be unstable against one.", "The values with spin–orbit coupling rest on a further run, with no atom moved. All the others leave it out.", "The hull is built from a list of measured and predicted phases of these elements, in the same method. Most of those were relaxed by a learned potential and then loosely by DFT, which in a few left the potential's cell as it was.", "A label such as O1 counts that element's sites, in the structure's order.", "The formation energy is relative to grey Sn, black P (measured enthalpies usually start from red P or else from white P, which lies higher) and O₂ molecules.", "A real form can lie above another if it is made at high pressure or temperature. DFT can also misrank two forms, as r²SCAN puts rutile above anatase, and hcp Co above bcc.", "The gap in r²SCAN is typically 20 to 30% too narrow, by our tests."], "structure": {"cell": {"a": 8.274}, "sites": [["Sn", "4a", 0, 0, 0], ["P", "8c", 0.3898, 0.3898, 0.3898], ["O", "4b", 0.5, 0.5, 0.5], ["O", "24d", 0.053, 0.718, 0.4073]], "relaxed_in": "r²SCAN", "before_relaxation": {"source": "a calculated one from the Open Quantum Materials Database", "space_group": "Pa-3", "cell": {"a": 8.223}, "sites": [["Sn", "4a", 0, 0, 0], ["P", "8c", 0.3883, 0.3883, 0.3883], ["O", "4b", 0.5, 0.5, 0.5], ["O", "24d", 0.0491, 0.7159, 0.3951]]}}, "values": {"formation_energy_eV_per_atom": -2.189, "energy_above_hull_meV_per_atom": 49, "cohesive_energy_eV_per_atom": 5.18, "band_gap_eV": 4.54, "gap_is_direct": true, "least_direct_gap_eV": 4.54, "density_g_per_cm3": 3.43, "volume_Å3_per_atom": 14.16, "magnetic_order": "none", "formation_energy_with_spin_orbit_eV_per_atom": -2.186, "band_gap_with_spin_orbit_eV": 4.54, "least_direct_gap_with_spin_orbit_eV": 4.54, "dimensions_of_bonding": 3, "is_polar": false, "nearest_neighbours_Å": {"P–O": 1.5, "Sn–O": 2.01}, "neighbours": {"Sn": "6 O at 2.01 Å [SnO₆ octahedron, angles 86 to 94°]", "P": "4 O (3 at 1.50 and 1 at 1.58 Å)", "O1": "2 P at 1.58 Å (180° apart)", "O2": "1 P at 1.50 Å and 1 Sn at 2.01 Å (P–O–Sn 162°)"}, "lowest_mixture_of_other_formulas": [{"formula": "Sn5O(PO4)6", "space_group": "R-3", "share_of_atoms": 0.514, "formation_energy_eV_per_atom": -2.118, "structure_is_from": "the Materials Project"}, {"formula": "SnP4O12", "space_group": "C2/c", "share_of_atoms": 0.486, "formation_energy_eV_per_atom": -2.168, "structure_is_from": "the Materials Project"}], "energy_above_that_mixture_meV_per_atom": -47}, "measured": ["Measured: volume 14.04 Å³/atom (diffraction)."], "notes_on_the_results": {"notes": ["Through its 6 O, Sn shares corners with 6 P. Through its 4 O, P shares corners with 3 Sn and 1 P (P–O–P 180°).", "The crystal lies 49 meV per atom above another structure of this formula, one from the Materials Project in space group P-1. That structure has a formation energy of −2.238 eV per atom and 13.6 Å³ per atom, and is listed with 20 atoms in its primitive cell. On its own mesh of k-points, that structure's gap is 5.1 eV in r²SCAN.", "The relaxed crystal is itself among the listed phases, one from the Materials Project, and the Materials Project or the COD lists a sample in its space group.", "No moments survive from a start with parallel spins.", "The band gap is direct, at Γ."]}, "run_times": {"relaxation_and_ground_state": ["The learned potential PET-MAD, first guess at the structure, which DFT may not use (40 atoms): 10 s on 4 vCPUs (AMD EPYC).", "r²SCAN single point, 2 runs (40 atoms, 3×3×3 k-mesh): 8 s and 22 s (spin-polarised) on 4 vCPUs (Intel Xeon).", "r²SCAN single point (40 atoms, 5×5×5 k-mesh): 9 s on 16 vCPUs (Intel Xeon).", "r²SCAN relaxation (40 atoms, 3×3×3 k-mesh, 5 steps): 9 s on 16 vCPUs (Intel Xeon).", "r²SCAN single point with band energies (40 atoms, 3×3×3 k-mesh, bands at 31 k-points): 13 s on 16 vCPUs (Intel Xeon).", "r²SCAN single point with band energies (40 atoms, 3×3×3 k-mesh, bands at 3 k-points): 19 s on 4 vCPUs (Intel Xeon).", "r²SCAN+SOC single point with band energies (40 atoms, 3×3×3 k-mesh, bands at 7 k-points): 18 s on 16 vCPUs (Intel Xeon).", "Together these used 17 vCPU-minutes."]}}